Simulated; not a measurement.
{"series": "Permittivity and gap: a (100) superlattice of rutile TiO₂ and another oxide, with 7 and 1 planes of cations in turn, stress-free", "what_changes": "that oxide", "about": "These values are gathered from the members' own records, and the series may have further members that aren't given here. A pair of members is compared in the methods that have both. The methods disagree on it if two put it in opposite orders, each by more than any stated margin, and it's otherwise too close to tell if one is within that margin. Signs are counted likewise. A percentage is null where the mean size is within the margin. Agreement between methods doesn't show that they're right.", "quantities": [{"quantity": "1000 over the static permittivity normal to the layers", "methods_and_checks": ["DFT in VASP at 0 K, in small ordered cells, from structures that the learned potential PET-MAD proposed. Each functional has its own relaxations. A ferroelectric cell's permittivity is that of one frozen domain. So a dopant or strain that makes it more polar can lower it here, and yet raise it at room temperature, by bringing the Curie point nearer. No such permittivity has a check against measurements. Of the checks against measurements that bear on such cells, r²SCAN+rVV10 passed 1 and missed 2, as the members' records say. None was of a superlattice. Undoped rutile TiO₂ is much too soft here. Its permittivity in r²SCAN+rVV10 is about 270 along a and 440 along c, against a measured 90 and 167 at room temperature, and 115 and 251 at 4 K (Samara and Peercy). So it probably turns polar too readily with strain or dopants. In PBEsol even the stress-free crystal distorts, by its vibration at (½, ½, ¼), which the real one doesn't."], "members": [{"member": "GeO₂", "PBEsol": 10.3, "LDA": 13.3}, {"member": "HfO₂", "note": "By formal charges, its ions' shifts give a polarisation in µC/cm² of 0 in r²SCAN+rVV10, 16.2 in PBEsol and 0 in the LDA. Its own record lists a doubt.", "PBEsol": 8.6, "LDA": 8.1}, {"member": "SiO₂", "PBEsol": 11.9, "LDA": 14.6}, {"member": "SnO₂", "note": "By formal charges, its ions' shifts give a polarisation in µC/cm² of 0 in r²SCAN+rVV10, 11.7 in PBEsol and 0 in the LDA. Its own record lists a doubt.", "PBEsol": 13.5, "LDA": 14.7}, {"member": "ZrO₂", "note": "By formal charges, its ions' shifts give a polarisation in µC/cm² of 3.6 in r²SCAN+rVV10, 16.9 in PBEsol and 0 in the LDA. Its own record lists a doubt.", "PBEsol": 7.8, "LDA": 7.0}], "agreement": {"margin": 0.4, "all methods": {"on_each_member's_sign": {"agree": 5, "disagree": 0}, "on_each_pair's_order": {"agree": 9, "disagree": 0, "too_close_to_tell": 1}}}}, {"quantity": "1000 over the mean static permittivity"}, {"quantity": "the permittivity between fields of ±1 MV/cm normal to the layers", "methods_and_checks": ["DFT in VASP at 0 K, in small ordered cells, from structures that the learned potential PET-MAD proposed. Each functional has its own relaxations. Of the checks against measurements that bear on such cells, r²SCAN+rVV10 passed none and missed 1, as the members' records say. None was of a superlattice."], "members": [{"member": "GeO₂", "PBEsol": 96.1, "LDA": 74.6}, {"member": "HfO₂", "note": "Its own record lists a doubt.", "PBEsol": 120.0, "LDA": 119.0}, {"member": "SiO₂", "PBEsol": 83.3, "LDA": 68.1}, {"member": "SnO₂", "note": "Its own record lists a doubt.", "PBEsol": 74.4, "LDA": 67.7}, {"member": "ZrO₂", "note": "Its own record lists a doubt.", "PBEsol": 133.0, "LDA": 134.0}], "agreement": {"margin": 4.0, "all methods": {"on_each_member's_sign": {"agree": 5, "disagree": 0}, "on_each_pair's_order": {"agree": 9, "disagree": 0, "too_close_to_tell": 1}}}}, {"quantity": "the gap, in eV", "methods_and_checks": ["DFT in VASP at 0 K, in small ordered cells, from structures that the learned potential PET-MAD proposed. Each functional has its own relaxations, but for the hybrids and any G₀W₀, which are on the r²SCAN+rVV10 structures. Of the checks against measurements that bear on such cells, HSE06 passed 1 and missed none, as the members' records say. None was of a superlattice."], "members": [{"member": "GeO₂", "PBEsol": 1.74, "LDA": 1.72, "HSE06": 3.33, "dielectric-dependent hybrid": 2.99}, {"member": "HfO₂", "note": "Its own record lists a doubt.", "PBEsol": 2.0, "LDA": 1.91, "HSE06": 3.48, "dielectric-dependent hybrid": 3.13}, {"member": "SiO₂", "PBEsol": 1.67, "LDA": 1.65, "HSE06": 3.26, "dielectric-dependent hybrid": 2.94}, {"member": "SnO₂", "note": "Its own record lists a doubt.", "PBEsol": 1.96, "LDA": 1.85, "HSE06": 3.43, "dielectric-dependent hybrid": 3.1}, {"member": "ZrO₂", "note": "Its own record lists a doubt.", "PBEsol": 2.0, "LDA": 1.9, "HSE06": 3.48, "dielectric-dependent hybrid": 3.11}], "agreement": {"margin": 0.02, "all methods": {"on_each_member's_sign": {"agree": 5, "disagree": 0}, "on_each_pair's_order": {"agree": 8, "disagree": 0, "too_close_to_tell": 2}}}}]}